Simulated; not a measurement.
{"formula": "La2TiPd3Sn4", "space_group": "P-4m2", "property": "electric field gradients and quadrupole couplings", "method": {"name": "r²SCAN", "program": "our DFT code", "known_error": "In our tests on 74 crystals, none a known magnet or with a U, 83 quadrupole couplings lay typically 10% from the measured ones, but small ones can be far off, and in four salts with nearly degenerate d orbitals Fe's Mössbauer splittings were mostly 1.6 to 3 times too large."}, "notes": ["The gradients are for atoms at rest. Vzz is the tensor's principal value of largest size. A coupling is the size of eQVzz/h, for the isotope's tabulated quadrupole moment Q (Stone, IAEA, INDC(NDS)-0833, 2021). A site's number counts its element's sites in the structure's order.", "Spin–orbit coupling is left out, which can move the gradients at and beside Sn. In our tests it moved some heavy elements' by next to nothing, and Bi's in Bi₂Se₃ by over half.", "The gradients are those of the magnetic state, whose order, uneven filling of the orbitals or slight distortion can give a site a gradient or an asymmetry that the structure's symmetry forbids. Where it makes a site's atoms differ, the largest is given. An NQR line leaves out the hyperfine field of that order, which would split it."], "caution": "Some of these results are doubtful; see the notes after them.", "structure": {"cell": {"a": 4.472, "c": 11.55}, "sites": [["La", "2g", 0, 0.5, 0.2542], ["Ti", "1a", 0, 0, 0], ["Pd", "1b", 0.5, 0.5, 0], ["Pd", "2g", 0, 0.5, 0.6311], ["Sn", "1c", 0.5, 0.5, 0.5], ["Sn", "1d", 0, 0, 0.5], ["Sn", "2g", 0, 0.5, 0.8617]], "relaxed_in": "r²SCAN", "starting_structure": "a calculated one from the Alexandria database"}, "values": {"sites": {"La": {"Vzz_1e21_V_per_m2": 4.38, "asymmetry": 0.8, "Vzz_axis": "along c", "isotope": "139La", "quadrupole_coupling_size_MHz": 21.8, "highest_NQR_line_MHz": 4.35}, "Ti": {"Vzz_1e21_V_per_m2": -0.91, "asymmetry": 0.0, "isotope": "49Ti", "quadrupole_coupling_size_MHz": 5.41, "highest_NQR_line_MHz": 1.16}, "Pd1": {"Vzz_1e21_V_per_m2": 2.17, "asymmetry": 0.0, "isotope": "105Pd", "quadrupole_coupling_size_MHz": 34.6, "highest_NQR_line_MHz": 10.4}, "Pd2": {"Vzz_1e21_V_per_m2": -3.36, "asymmetry": 0.18, "isotope": "105Pd", "quadrupole_coupling_size_MHz": 53.6, "highest_NQR_line_MHz": 16.0}, "Sn1": {"Vzz_1e21_V_per_m2": -15.0, "asymmetry": 0.0}, "Sn2": {"Vzz_1e21_V_per_m2": -15.1, "asymmetry": 0.0}, "Sn3": {"Vzz_1e21_V_per_m2": -8.88, "asymmetry": 0.77}}}, "ground_state": {"method": "r²SCAN", "program": "our DFT code", "energy_above_hull_meV_per_atom": 47, "magnetic_order": "antiferromagnetic"}, "notes_on_the_results": {"notes": ["The gradient at Pd1 and Pd2 is what is left of large parts that cancel. In our repeats of gradients over 0.3 × 10²¹ V/m² that passed our other checks, our DFT code's and VASP's sizes differed by over a quarter at 3 of 36 sites of Pd and 12 of 55 of Pt.", "At Ti, Pd1, Pd2, Sn1, Sn2 and Sn3, a coarser mesh of k-points may change the gradient by up to a quarter, or by 0.04 × 10²¹ V/m² where it is small.", "Where the asymmetry is near 1, Vzz's sign and axis say little.", "The remaining notes are on the crystal's structure and ground state.", "Only some starts reach its moments, and DFT often gives such a metal moments that the real one lacks, so this one's may not be real."]}, "run_times": {"this_property": ["Our DFT code, r²SCAN single point with electric field gradients, 2 runs (20 atoms, spin-polarised): 72 s (192 k-points) and 2.0 min (392 k-points) on 16 vCPUs (AMD EPYC)."]}}